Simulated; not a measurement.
{"formula": "BN", "space_group": "F-43m", "property": "point defect", "of": {"defect": "interstitial N"}, "method": {"name": "r²SCAN supercell at one k-point, searched from several starting structures in PBEsol, corrected for its size, and set against HSE06's band edges, with the energies of the states that are stable or nearly so from a larger supercell of 280 atoms", "program": "VASP 6.6.1, with our DFT code for the band edges and the permittivity, and pydefect 0.10.1 for the correction", "known_error": "This sort of defect wasn't checked systematically, but donors' levels deeper than 0.1 eV were 0.4 eV from measured ones on average, and anion vacancies' 0.6 eV, and localised holes were up to 0.8 eV too deep; formation energies were 0.5 eV off for Schottky and Frenkel pairs, nearly all in halides, and a like calculation of neutral oxygen vacancies was 0.8 eV off; those tests had no larger supercell."}, "notes": ["N₂ is taken as no richer than at 1000 K and 1 bar, and all else is at 0 K.", "The remaining notes are on the crystal's structure and ground state.", "The measured crystal that matches it was made under high pressure, and may be only metastable at normal pressure.", "A real form can lie above another if it is made at high pressure or temperature. DFT can also misrank two forms, as r²SCAN puts rutile above anatase, and hcp Co above bcc.", "The gap in r²SCAN is typically 20 to 30% too narrow, by our tests."], "caution": "Some of these results are doubtful; see the notes after them.", "values": {"host_band_gap_eV": 5.8, "stable_charges": null, "transition_levels": [{"charges": "+1/0", "above_valence_band_eV": null, "below_conduction_band_eV": null}, {"charges": "0/-1", "above_valence_band_eV": 3.82, "below_conduction_band_eV": 1.98, "kind": "hole localised at the defect"}], "formation_energy_with_fermi_level_at_valence_band_top_eV": {"+1": 8.75, "0": 9.9, "-1": 13.72}, "formation_energy_with_fermi_level_in_mid_gap_eV": 9.9, "growth_for_these_energies": {"favours_the_defect": "most", "chemical_potentials_from_elements_at_0_K_eV": {"N": -1.03}, "in_equilibrium_with": ["N₂ gas at 1000 K and 1 bar"]}, "opposite_growth": {"chemical_potentials_from_elements_at_0_K_eV": {"N": -2.64}, "in_equilibrium_with": ["elemental B"], "adds_to_formation_energy_eV": 1.61}, "unpaired_electrons": {"+1": 0, "0": 1, "-1": 0}, "capture_of_a_carrier": {"charge_before": 0, "captures": "electron", "zero_phonon_line_eV": 1.98, "relaxation_energy_eV": 0.65, "mean_phonon_energy_meV": 151, "huang_rhys_factor": 4.3, "classical_barrier_to_nonradiative_capture_eV": 0.69, "emission_peak_if_radiative_eV": 1.33, "emission_width_at_300_K_eV": 0.74}}, "structure": {"cell": {"a": 3.61}, "sites": [["B", "4a", 0, 0, 0], ["N", "4c", 0.25, 0.25, 0.25]], "relaxed_in": "r²SCAN", "starting_structure": "a measured one from the Crystallography Open Database"}, "ground_state": {"method": "r²SCAN", "program": "our DFT code", "energy_above_hull_meV_per_atom": 59, "magnetic_order": "none"}, "notes_on_the_results": {"notes": ["Charges from +3 to −3 were calculated, in a supercell of 128 atoms whose images lie 10.2 Å apart. There, at one mean-value k-point, away from Γ, VASP relaxed 23 defect structures with PBEsol, and then, with r²SCAN, the best at each charge that the defect held. A relaxation stops, often at its first step in the second functional, once it is predicted to gain under 4 meV more in the first or 8 meV in the second, and that gain is counted. One that runs out of steps may have up to 50 meV left. The size correction (after Kumagai and Oba) uses a static permittivity of 6.9.", "Aligned by the mean electrostatic potential, HSE06's valence-band top lies 0.70 eV below r²SCAN's, and its conduction-band bottom 0.12 eV above r²SCAN's, whose gap is 4.98 eV with the supercell's settings. Unless it is said below, a deep level stays put while those edges move, so its depth changes by that edge's shift.", "With r²SCAN, VASP also relaxed the states that are stable or nearly so in a larger supercell, of 280 atoms whose images lie 13.0 Å apart, and corrected them likewise. That changed their energies by −0.18 eV at +1, −0.17 eV at 0 with the hole trapped and −0.33 eV at −1. The results include those changes, while the structures, the relaxation that follows a capture and any other state's energy are the first cell's. Counting from the valence-band top, the first cell alone gave (+1/0) unsettled at 1.14 eV; (0/−1) at 3.98 eV. A still larger cell might move (0/−1) and the formation energy by up to as much again, either way.", "The level (+1/0) isn't settled, since if the localised hole comes out too deep, it comes out too near the valence band. The crossing (+1/−1) doesn't depend on that, and lies 2.49 eV above the valence-band top. At the level (0/−1) the hole is localised on and around one N (one with 2 B neighbours). Its energy is taken from the orbital that it empties, in the distorted cell with that orbital filled, since r²SCAN would spread it out, and moves with the valence-band top from r²SCAN to HSE06.", "At a charge of −1, it has 1 N at 1.31 Å and 2 B at 1.39 Å. At a charge of +1, it has 1 N at 1.24 Å and 2 B at 1.47 Å. At a charge of 0 the defect has the localised hole. 33% of its orbital is on one N, with 33% on another N nearby. The first N's 2 bonds to B, of 1.39 Å, lengthen by 0.04 Å.", "From its element at 0 K, whatever else that would form, it costs 1.03 eV less.", "At a charge of 0 the defect can capture an electron from the conduction-band bottom, which frees 1.98 eV. The atoms then move, by 0.6 amu^½ Å in mass-weighted distance, and give 0.65 eV to phonons, so the emission peaks at 1.33 eV. Of that relaxation, 0.18 eV is the correction for the cell's size, mostly for the ions' polarisation beyond it. The motion and its forces are only those within the cell. By the forces that set off that motion, the phonons' mean energy is 151 meV, and so the Huang–Rhys factor is 4.3. That makes the band 0.74 eV wide at half its height in the cold, and 0.74 eV at 300 K. The two states' parabolas cross 0.69 eV up, which is the classical barrier to capture without light. Any error in HSE06's gap passes into these energies. Stiff modes rule the phonons' mean energy, so the Huang–Rhys factor is a lower bound. In our tests in GaN, this method's emission peaks were 0.15 to 0.9 eV too low.", "A separate search, for the crystal's doping limits, found this defect lower in the first supercell, with a formation energy at the valence-band top of 8.67 eV at a charge of +2. So which charges are stable isn't settled, nor is any level or energy that this undercuts.", "These numbers aren't settled, and are only for information. The charges that came out stable are +1, 0 and −1. Counted from the valence-band top, the runs put the level (+1/0) at 1.15 eV.", "With the Fermi level at the valence-band top, the formation energy is 24.55 eV at a charge of −2 and 29.69 eV at −3. By these runs those charges are never stable, and in a larger cell the defect may not keep them.", "Only the nearest neighbours are listed, so longer bonds may be left out. HSE06 often makes so wide a gap too narrow, by a few tenths of an eV or, in the widest, by over 2 eV, so levels may lie further from one edge or both than is given, and one just inside the true gap may be missed. The edges' error also passes into the formation energies of charged states, and of those with a shallow or localised carrier.", "The remaining notes are on the crystal's structure and ground state.", "The crystal lies 59 meV per atom above another structure of this formula, a measured one (COD 9008997) in space group P6_3/mmc, whose strongest bonds, judged by their lengths, form layers."]}, "run_times": {"this_property": ["Our DFT code, r²SCAN single point (2 atoms, 9×9×9 k-mesh): 5 s on 4 vCPUs (AMD EPYC).", "Our DFT code, HSE06 single point with band energies (2 atoms, 432 k-points, bands at 1 k-point): 8 s on 16 vCPUs (AMD EPYC).", "Our DFT code, r²SCAN single point with band energies (2 atoms, 11×11×11 k-mesh, bands at 4 k-points): 2 s on 4 vCPUs (Intel Xeon 6975P-C).", "Our DFT code, r²SCAN DFPT Γ-point phonons, permittivity and Born charges with their ground state (2 atoms, 9×9×9 k-mesh, 9×9×9 k-mesh for the density and further k-points of its own for the field's response): 5 s on 4 vCPUs (Intel Xeon 6975P-C).", "pydefect, finite-size charge corrections, 36 runs: 1 to 4 s each on 4 vCPUs, summing to 86 s.", "Its runs, timed or not, include those on the perfect crystal, and any on an element, but not those behind its hull of competing phases."]}}